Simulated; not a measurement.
{"property": "hyperfine couplings of a paramagnetic defect, as ESR and ENDOR would see them", "host": "3C-SiC", "formula": "SiC", "defect": "Sc on a site of Si", "symbol": "Sc_Si", "charge": 0, "spin_S": "1/2", "method": "Every coupling is calculated by DFT, and not measured, in the plane-wave PAW program VASP 6.6.1 (a patched build), with the tensors as in Szász, Hornos, Marsman and Gali (Phys. Rev. B 88, 075202). Each is under its method's name: the screened hybrid HSE06; DD-PBE0, an unscreened hybrid with a share of 1/ε∞ = 0.153 of exact exchange (with ε∞ from r²SCAN in our DFT code); the meta-GGA r²SCAN; or the GGA PBEsol. With less exact exchange a trapped carrier tends to spread further. The cell has 216 sites, on r²SCAN's lattice from our DFT code, with the Γ point alone, a cutoff of 400 eV and the PAW files C, Sc_sv and Si_GW. The starting structure and the spin came from an earlier search over sites, shapes and spins, in r²SCAN and HSE06 in our DFT code. HSE06 relaxed it at that spin, aiming at forces under 0.05 eV/Å. Each method was then made self-consistent at that one structure and spin, from HSE06's orbitals. The contact term includes VASP's perturbative term for the core's polarisation at C and Sc, which VASP finds with a GGA's potential in every method. It leaves out the frozen core's polarisation at Si. The calculation is scalar-relativistic, with no spin–orbit coupling, and so has no g shift and no orbital term. It has no vibrations either. Nuclear spins, moments and abundances are from EasySpin's table, after Stone (IAEA INDC(NDS)-0658 and 0650).", "lab_check": "For nuclei other than transition-metal guests' own, the method passed its check against 73 measured couplings of 45 centres: HSE06's median error in a coupling's size was 7%, with 65 within 30%. DD-PBE0's was 7%, r²SCAN's 10% and PBEsol's 19%. HSE06's median error in 16 measured quadrupole couplings' sizes was 8%, and 58 of 71 centres had the point group of their source's model. Signs weren't checked, and many of the measured values were read from abstracts or from others' tables. Another 8 measured centres have no finished calculation.", "known_error": "In tests in HSE06 on a few centres, the largest coupling of the atom with the most spin changed by up to 7% in a cell twice as large (5 centres, in SiC, AlN, Si₃N₄ and HfO₂), by up to 3% with a higher cutoff and finer grids (9 centres), and by under 1% when relaxed further (10). In the first two of those tests, weaker couplings changed by up to 11% and 6%. All of those were at the Γ point. For five more centres in smaller cells of InGaZnO₄, In₂O₃ and ZnO, three of them at a mean-value point, the higher cutoff and finer grids changed none by over 4%. In narrower gaps the spin reaches further, and the errors are larger: for Se⁺ in Si, in PBEsol, 512 sites on a mesh changed the nearest Si's coupling by about 20%, and a weaker one by over a factor of two. Each PAW file was tested on a few small radicals or free ions, against all-electron X2C in PySCF in the same functional, with the coupling's operator by our own code. Each isotope below has VASP's error in a for the worst test with s-like spin, and for the worst with pure p or d spin, whose a comes from polarisation alone, where there was such a test. Those errors are percentages of the all-electron HSE06 value, and a positive one lies on the side away from zero. With p or d spin, much of r²SCAN's and PBEsol's difference from HSE06 in a is this error in the core's treatment, so b and the atoms' spins compare the functionals more fairly. The field gradients weren't tested in that way. Quadrupole couplings of B, Zn, Ga, Ge and In may be somewhat off. Searching 47 defects again, with three times the random moves, found a state that was over 0.1 eV lower at 5 of their 154 stable charges (3%), all in oxides.", "definitions": "Couplings are for H = S·A·I, with the state's whole spin S, and include the sign of the isotope's magnetic moment. The isotropic part a is the contact term. The axial part b is half of the dipolar principal value of largest size, so an axial tensor has a + 2b along its axis and a − b across it. At g = 2, 28.0 MHz splits a line by 1 mT. Vzz is the electric field gradient's principal value of largest size, and η is |Vxx − Vyy|/|Vzz|. In the methods other than HSE06, b and Vzz are from the principal values whose axes lie nearest to HSE06's. An atom's spin is the net spin, in electrons, of all the space that is nearer to it than to any other atom, so a vacancy's is shared among its neighbours. The parts by angular momentum are those within its PAW sphere, which misses much of a diffuse orbital and can take in some of a neighbour's. Places are in Å from the defect's middle. They and the axes are in the Cartesian frame of the primitive cell below. A small v is a vacancy.", "notes": ["No mesh was run in this host to show the one k-point's error. In most centres in 4H-SiC a mesh moves some shell's coupling by over a tenth in PBEsol, so some here are probably as rough."], "structure_in_HSE06": {"in_words": "One Sc lies on a 4-fold site of Si, with 4 C at 2.10 to 2.17 Å.", "atoms_as_element_x_y_z_spin": ["Sc 0.00 0.00 0.00 0.11", "C -1.25 1.25 -1.13 0.01", "C 1.13 1.25 1.26 0.01", "C -1.25 -1.14 1.25 0.01", "C 1.25 -1.26 -1.25 0.57"]}, "spin_on_all_atoms_by_element": {"HSE06": {"C": 0.86, "Sc": 0.11, "Si": 0.03}, "DD-PBE0": {"C": 0.85, "Sc": 0.11, "Si": 0.04}, "r²SCAN": {"C": 0.86, "Sc": 0.11, "Si": 0.02}, "PBEsol": {"C": 0.83, "Sc": 0.1, "Si": 0.07}}, "isotopes": {"⁴⁵Sc": {"I": "7/2", "γ/2π_MHz/T": 10.359, "Q_barn": -0.22, "natural_abundance_percent": 100.0, "tests_on_radicals": {"with pure d spin": {"all_electron_a_in_HSE06_MHz": -230, "VASP's_error_percent": {"HSE06": 3, "r²SCAN": -24, "PBEsol": 4}}, "with s-like spin": {"all_electron_a_in_HSE06_MHz": 1569, "VASP's_error_percent": {"HSE06": -4, "r²SCAN": 1, "PBEsol": -4}}, "VASP's_error_in_b_in_HSE06_percent": 13}}, "¹³C": {"I": "1/2", "γ/2π_MHz/T": 10.708, "natural_abundance_percent": 1.07, "tests_on_radicals": {"with s-like spin": {"all_electron_a_in_HSE06_MHz": 288, "VASP's_error_percent": {"HSE06": 1, "r²SCAN": 9, "PBEsol": 5}}, "with pure p spin": {"all_electron_a_in_HSE06_MHz": 83.2, "VASP's_error_percent": {"HSE06": 5, "r²SCAN": 40, "PBEsol": 19}}, "VASP's_error_in_b_in_HSE06_percent": 3}}, "²⁹Si": {"I": "1/2", "γ/2π_MHz/T": -8.465, "natural_abundance_percent": 4.6832, "tests_on_radicals": {"with s-like spin": {"all_electron_a_in_HSE06_MHz": -416, "VASP's_error_percent": {"HSE06": 1, "r²SCAN": -5, "PBEsol": 2}}, "with pure p spin": {"all_electron_a_in_HSE06_MHz": -145, "VASP's_error_percent": {"HSE06": 3, "r²SCAN": -15, "PBEsol": 8}}, "VASP's_error_in_b_in_HSE06_percent": -1}}}, "about_the_shells": "No symmetry was imposed on the runs. The approximate point group has those of the crystal's operations that keep the nearby atoms within 0.07 Å (0.2 Å in a flexible network, if its bonds match), and the main spins and their couplings within 15%, in HSE06 or on a mesh if one was run. Spins and tensors are averaged over it, since the supercell and its k-point often have less symmetry than the defect. Where they split like nuclei by more than that, the group found is too low. A shell is the nuclei of one element that lie about as far from the defect's middle and whose principal values match within about 5% of the largest, by symmetry or by chance. Its values are their mean, and its place, neighbours and axis are those of one of them. Only the defect's own atoms, those with the most spin and the most strongly coupled are given, and none that lies nearly as close to the defect's image in the next cell. The values are for one frozen structure, whose spin can be gathered on fewer atoms than ESR finds. A real centre that hops or tunnels between like distortions shows their average, and one on another of the host's sites may differ.", "approximate_point_group": "C3v", "shells": [{"nucleus": "⁴⁵Sc", "count": 1, "role": "the defect's own", "place_Å": "0.00 0.00 0.00", "from_the_nearest_atom_with_the_most_spin_Å": 2.17, "neighbours": "4 C at 2.10 to 2.17 Å", "spin_on_each_atom": {"HSE06": 0.109, "DD-PBE0": 0.109, "r²SCAN": 0.112, "PBEsol": 0.104}, "spin_in_its_sphere_in_HSE06": {"s": 0.004, "p": 0.03, "d": 0.107}, "isotropic_a_MHz": {"r²SCAN": 50.4}, "core's_part_of_a_in_HSE06_MHz": -16.2, "axial_b_MHz": {"HSE06": 32.3, "DD-PBE0": 31.0, "r²SCAN": 30.9, "PBEsol": 24.6}, "principal_values_in_HSE06_MHz": [112, 14.9, 14.9], "axis_of_b_in_HSE06": "-0.58 0.58 0.58", "quadrupole_coupling_eQVzz/h_MHz": {"HSE06": -17.9, "DD-PBE0": -16.8, "r²SCAN": -15.6, "PBEsol": -11.9}, "η_in_HSE06": 0.0}, {"nucleus": "¹³C", "count": 1, "role": "the one with the most spin in HSE06", "place_Å": "1.25 -1.26 -1.25", "neighbours": "3 Si at 1.87 Å and 1 Sc at 2.17 Å", "spin_on_each_atom": {"HSE06": 0.575, "DD-PBE0": 0.527, "r²SCAN": 0.533, "PBEsol": 0.376}, "spin_in_its_sphere_in_HSE06": {"s": 0.019, "p": 0.31}, "isotropic_a_MHz": {"DD-PBE0": 49.3, "r²SCAN": 93.4}, "core's_part_of_a_in_HSE06_MHz": -63.4, "axial_b_MHz": {"HSE06": 54.9, "DD-PBE0": 50.9, "r²SCAN": 52.8, "PBEsol": 35.8}, "principal_values_in_HSE06_MHz": [168, 3.62, 3.62], "axis_of_b_in_HSE06": "-0.58 0.58 0.58"}, {"nucleus": "²⁹Si", "count": 3, "place_Å": "2.18 -2.19 0.09", "from_the_nearest_atom_with_the_most_spin_Å": 1.87, "neighbours": "4 C at 1.87 to 1.88 Å", "spin_on_each_atom": {"HSE06": 0.002, "DD-PBE0": 0.004, "r²SCAN": 0.0, "PBEsol": 0.007}, "spin_in_its_sphere_in_HSE06": {"s": -0.003, "p": -0.006, "d": 0.009}, "isotropic_a_MHz": {"DD-PBE0": 23.4, "r²SCAN": 23.4}, "axial_b_MHz": {"HSE06": 0.82, "DD-PBE0": 0.82, "r²SCAN": 1.03, "PBEsol": 0.71}, "principal_values_in_HSE06_MHz": [28.6, 25.3]}, {"nucleus": "¹³C", "count": 3, "place_Å": "3.24 -3.25 -1.04", "from_the_nearest_atom_with_the_most_spin_Å": 2.82, "neighbours": "4 Si at 1.88 to 1.89 Å", "spin_on_each_atom": {"HSE06": 0.059, "DD-PBE0": 0.06, "r²SCAN": 0.059, "PBEsol": 0.057}, "spin_in_its_sphere_in_HSE06": {"s": 0.003, "p": 0.035}, "isotropic_a_MHz": {"DD-PBE0": 10.1, "r²SCAN": 14.7}, "core's_part_of_a_in_HSE06_MHz": -7.15, "axial_b_MHz": {"HSE06": 6.67, "DD-PBE0": 6.78, "r²SCAN": 6.81, "PBEsol": 6.23}, "principal_values_in_HSE06_MHz": [25.4, 5.54, 5.26], "axis_of_b_in_HSE06": "0.68 -0.68 -0.26"}, {"nucleus": "²⁹Si", "count": 3, "place_Å": "4.32 -4.32 0.07", "from_the_nearest_atom_with_the_most_spin_Å": 4.53, "neighbours": "4 C at 1.88 Å", "spin_on_each_atom": {"HSE06": 0.008, "DD-PBE0": 0.008, "r²SCAN": 0.008, "PBEsol": 0.007}, "spin_in_its_sphere_in_HSE06": {"s": 0.001, "p": 0.004, "d": 0.002}, "isotropic_a_MHz": {"DD-PBE0": -3.31, "r²SCAN": -3.91}, "axial_b_MHz": {"HSE06": -1.79, "DD-PBE0": -1.8, "r²SCAN": -1.77, "PBEsol": -1.51}, "principal_values_in_HSE06_MHz": [-7.32, -2.11, -1.77], "axis_of_b_in_HSE06": "-0.58 0.58 -0.58"}, {"nucleus": "²⁹Si", "count": 3, "place_Å": "2.12 -4.32 -2.12", "from_the_nearest_atom_with_the_most_spin_Å": 3.3, "neighbours": "4 C at 1.88 to 1.89 Å", "spin_on_each_atom": {"HSE06": -0.001, "DD-PBE0": -0.001, "r²SCAN": -0.002, "PBEsol": 0.0}, "spin_in_its_sphere_in_HSE06": {"p": -0.001}, "isotropic_a_MHz": {"r²SCAN": 3.22}, "axial_b_MHz": {"HSE06": -0.38, "DD-PBE0": -0.31, "r²SCAN": -0.37, "PBEsol": -0.19}, "principal_values_in_HSE06_MHz": [3.19, 2.82, 1.88], "axis_of_b_in_HSE06": "-0.22 0.95 0.22"}, {"nucleus": "²⁹Si", "count": 6, "place_Å": "-2.26 -2.14 0.08", "from_the_nearest_atom_with_the_most_spin_Å": 3.86, "neighbours": "4 C at 1.84 to 1.90 Å", "spin_on_each_atom": {"HSE06": 0.0, "DD-PBE0": 0.0, "r²SCAN": 0.0, "PBEsol": 0.001}, "isotropic_a_MHz": {"DD-PBE0": 0.88, "r²SCAN": 0.93}, "axial_b_MHz": {"HSE06": -0.23, "DD-PBE0": -0.24, "r²SCAN": -0.25, "PBEsol": -0.27}, "principal_values_in_HSE06_MHz": [1.2, 1.11, 0.45], "axis_of_b_in_HSE06": "0.95 0.28 -0.14"}, {"nucleus": "²⁹Si", "count": 3, "place_Å": "4.30 0.05 0.06", "from_the_nearest_atom_with_the_most_spin_Å": 3.57, "neighbours": "4 C at 1.88 to 1.89 Å", "spin_on_each_atom": {"HSE06": 0.0, "DD-PBE0": 0.0, "r²SCAN": 0.0, "PBEsol": 0.001}, "isotropic_a_MHz": {"DD-PBE0": 0.82, "r²SCAN": 1.11}, "axial_b_MHz": {"HSE06": -0.21, "DD-PBE0": -0.2, "r²SCAN": -0.2, "PBEsol": -0.16}, "principal_values_in_HSE06_MHz": [1.19, 1.05, 0.5], "axis_of_b_in_HSE06": "0.83 0.39 0.39"}], "agreement_between_methods": {"about": "Each is against HSE06. The overlap is 1 − Σ|s − s′|/Σ(|s| + |s′|) over all atoms, and is 1 where their spins are the same. The counts and the mean are over the shells above that have a principal value of 5 MHz or more in HSE06, and the mean is of the changes' sizes, in the principal value whose axis lies nearest to that of HSE06's largest.", "DD-PBE0": {"overlap_of_the_atoms'_spins": 0.95, "shells_with_the_same_sign_of_a": "5 of 5", "same_strongest_shell": true, "mean_change_in_the_largest_principal_value_percent": 12}, "r²SCAN": {"overlap_of_the_atoms'_spins": 0.95, "shells_with_the_same_sign_of_a": "5 of 5", "same_strongest_shell": true, "mean_change_in_the_largest_principal_value_percent": 9}, "PBEsol": {"overlap_of_the_atoms'_spins": 0.79, "shells_with_the_same_sign_of_a": "4 of 5", "same_strongest_shell": true, "mean_change_in_the_largest_principal_value_percent": 41}}, "host_crystal": {"space_group": "F-43m", "primitive_cell_Å": ["2.1783 -2.1783 0.0000", "-2.1783 0.0000 -2.1783", "2.1783 2.1783 0.0000"], "supercell_matrix": [[-3, 0, 3], [-3, 0, -3], [-3, -6, -3]], "nearest_image_Å": 13.1}, "run_times": ["a rough start in PBEsol or PBEsol+U, an HSE06 relaxation, and the couplings in HSE06 and then in the three other methods, in VASP (216 atoms): 4,608 s on 16 vCPUs (AMD EPYC)."]}